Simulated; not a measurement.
{"formula": "PbYCuTe3", "space_group": "Cmcm", "property": "Bader charges", "method": {"name": "r²SCAN+rVV10, with Bader's analysis of the density", "program": "our DFT code", "known_error": "In our tests on over 100 crystals, our DFT code's and VASP's mean charges of an element differed by 0.01 e in the median, and by about 0.3 e at most, in perchlorates, where our DFT code's match a calculation with all the electrons."}, "notes": ["A Bader charge is not an oxidation state: in a salt it's usually smaller, and in an alloy it also counts how the atoms share the space.", "Our own script averages the atoms' charges, and gives any maximum of the density on a bond between two like atoms of a non-metal or metalloid to those atoms.", "The values leave out spin–orbit coupling.", "The remaining notes are on the crystal's structure and ground state.", "r²SCAN+rVV10 puts Cu's and Ag's filled d levels too high, so such a compound's gap is typically 0.6 to 1.1 eV too narrow, and can close.", "With spin–orbit coupling a gap in r²SCAN+rVV10 is usually too narrow, so it needn't be nearer the real one than the gap without."], "values": {"mean_charges_e": {"Pb": 0.89, "Y": 1.83, "Cu": 0.13, "Te": -0.95}, "mean_basin_volumes_Å3": {"Pb": 26.5, "Y": 16.0, "Cu": 16.0, "Te": 38.0}}, "structure": {"cell": {"a": 4.27, "b": 14.411, "c": 11.209}, "sites": [["Pb", "4c", 0, 0.2386, 0.25], ["Y", "4a", 0, 0, 0], ["Cu", "4c", 0, 0.5299, 0.25], ["Te", "4c", 0, 0.9178, 0.25], ["Te", "8f", 0, 0.3565, 0.5663]], "relaxed_in": "r²SCAN+rVV10", "starting_structure": "a calculated one from the Open Quantum Materials Database"}, "ground_state": {"method": "r²SCAN+rVV10", "program": "our DFT code", "energy_above_hull_meV_per_atom": 22, "magnetic_order": "none"}, "run_times": {"this_property": ["Our DFT code, r²SCAN+rVV10 single point with Bader charges (12 atoms, 108 k-points): 54 s on 4 vCPUs (Intel Xeon)."]}}